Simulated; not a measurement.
{"formula": "Mg3Si6P8", "space_group": "P4_332", "property": "band gap under pressure", "method": {"name": "r²SCAN, from cells of slightly less and more volume with the shape and atoms relaxed, at 0 K", "program": "dft", "known_error": "In our tests of r²SCAN on nine mostly stiff crystals without moments, the gap's dE/d ln V was on average 1.0 eV from the measured one and its dE/dP 7 meV per GPa, though a soft crystal's error per GPa can be many times that."}, "notes": ["The remaining notes are on the crystal's structure and ground state.", "The gap in r²SCAN is typically 20 to 30% too narrow, by our tests."], "values": {"gap_slope_with_pressure_meV_per_GPa": -27.6, "gap_slope_with_log_volume_eV": 1.56, "least_direct_gap_slope_with_log_volume_eV": 1.49, "hydrostatic_bulk_modulus_GPa": 56.5}, "structure": {"cell": {"a": 11.287}, "sites": [["Mg", "4a", 0.125, 0.125, 0.125], ["Mg", "8c", 0.4888, 0.4888, 0.4888], ["Si", "24e", 0.049, 0.3198, 0.4205], ["P", "8c", 0.3537, 0.3537, 0.3537], ["P", "24e", 0.1117, 0.1374, 0.3757]], "relaxed_in": "r²SCAN", "starting_structure": "a calculated one from the Open Quantum Materials Database"}, "ground_state": {"method": "r²SCAN", "program": "dft", "energy_above_hull_meV_per_atom": 8, "band_gap_eV": 2.23, "magnetic_order": "none"}, "notes_on_the_results": {"notes": ["With 2% less and more volume (steps of 0.02 in ln V), and the shape and atoms relaxed, the pressure changes by +1.17 and −1.08 GPa, which is a bulk modulus of 56.5 GPa.", "The r²SCAN gap changes by −32 meV when squeezed and by +30 meV when stretched, so dE/d ln V is 1.56 eV and dE/dP is −27.6 meV per GPa.", "The least direct gap changes by −30 meV when squeezed and by +29 meV when stretched, so its dE/d ln V is 1.49 eV and its dE/dP is −26.4 meV per GPa."]}, "run_times": {"this_property": ["r²SCAN relaxation in a fixed cell, 3 runs (68 atoms, 32 k-points): from 36 s (3 steps) to 61 s (5 steps) on 16 vCPUs (AMD EPYC), summing to 2.5 min.", "r²SCAN single point with band energies, 3 runs (68 atoms, 2×2×2 k-mesh, bands at 23 k-points): 43 to 55 s each on 16 vCPUs (AMD EPYC), summing to 2.5 min.", "Together these used 80 vCPU-minutes."]}}